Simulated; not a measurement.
{"formula": "Ba4Bi3", "space_group": "I-43d", "property": "plasma frequency and Fermi velocity", "method": {"name": "r²SCAN+rVV10", "program": "The DFT code and BoltzTraP2 26.3.1", "known_error": "In our tests on 28 metals, its plasma frequencies missed the measured ones by 13% in the median and were mostly too high, most of all in the magnets Fe and FeSn, at 1.7 and 2.6 times the measured."}, "notes": ["BoltzTraP2 interpolated the bands from 104 irreducible k-points. The sums over the Fermi surface are at 300 K, without spin–orbit coupling. The plasma frequency is Drude's, unscreened. All electrons are taken to have one mean free path λ, which isn't calculated. Correlations that make electrons heavier are left out.", "The remaining notes are on the crystal's structure and ground state.", "A real form can lie above another if it is made at high pressure or temperature. DFT can also misrank two forms, as r²SCAN puts rutile above anatase, and hcp Co above bcc."], "caution": "The crystal's structure or ground state is in some doubt; see the notes after the results.", "values": {"plasma_frequency_eV": 1.57, "rms_fermi_velocity_1e5_m_per_s": 1.89, "resistivity_times_mean_free_path_1e-16_ohm_m2": 43.8}, "structure": {"cell": {"a": 10.593}, "sites": [["Ba", "16c", 0.0734, 0.0734, 0.0734], ["Bi", "12a", 0.375, 0, 0.25]], "relaxed_in": "r²SCAN+rVV10", "starting_structure": "a measured one from the Crystallography Open Database"}, "ground_state": {"method": "r²SCAN+rVV10", "program": "dft", "energy_above_hull_meV_per_atom": 22, "magnetic_order": "none"}, "notes_on_the_results": {"notes": ["The remaining notes are on the crystal's structure and ground state.", "The crystal lies 22 meV per atom above another structure of this formula, one built by analogy with a form of Ba₄P₃, in space group Pbam.", "Spin–orbit coupling takes the ground state's density of states at the Fermi level from 1.05 to 0.56 per eV per atom. So large a change may come from a sharp peak, and is then unreliable."]}, "run_times": {"this_property": ["r²SCAN+rVV10 single point with band energies, 7 runs (14 atoms, 5×5×5 k-mesh): from 10 s (bands at 10 k-points) to 84 s (bands at 320 k-points) on 16 vCPUs (AMD EPYC), summing to 5.4 min.", "BoltzTraP2, band interpolation and Boltzmann transport, 4 runs (14 atoms): from 3 s (6 bands, 10 irreducible k-points) to 3 s (7 bands, 104 irreducible k-points) on 4 vCPUs (AMD EPYC), summing to 12 s.", "Together these used 87 vCPU-minutes."]}}